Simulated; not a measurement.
{"formula": "FeRuRh4", "space_group": "Pmmm", "property": "band gap", "method": {"name": "HSE06, without phonons or spin–orbit coupling", "program": "dft", "known_error": "In our tests HSE06 closed several narrow gaps, of up to 0.3 eV, and an optical one of 0.75 eV. A zero can also be false where the real crystal has a lower symmetry."}, "notes": ["The remaining notes are on the crystal's structure and ground state.", "r²SCAN puts the magnetic metals Cr, Fe and Co too low in energy beside many of their compounds, so one that has been made can seem unstable, most of all where that element is among its competing phases.", "A non-collinear magnetic order, of which none was calculated, may be lower.", "r²SCAN can give a metal moments that are too large, or that the real one lacks, and can choose the wrong order."], "caution": "Some of these results are doubtful; see the notes after them.", "structure": {"cell": {"a": 2.686, "b": 3.745, "c": 8.059}, "sites": [["Fe", "1a", 0, 0, 0], ["Ru", "1h", 0.5, 0.5, 0.5], ["Rh", "2q", 0, 0, 0.3351], ["Rh", "2t", 0.5, 0.5, 0.1625]], "relaxed_in": "r²SCAN", "starting_structure": "a calculated one from the Alexandria database"}, "values": {"band_gap_eV": 0.0}, "ground_state": {"method": "r²SCAN", "program": "dft", "energy_above_hull_meV_per_atom": 78, "band_gap_eV": 0.0, "magnetic_order": "antiferromagnetic"}, "notes_on_the_results": {"notes": ["The moments change markedly in HSE06: one on Ru is 0.85 μB, against 0.00 μB in r²SCAN.", "In a metal a hybrid usually overstates the moments of d electrons, so the larger moment needn't be the right one."]}, "run_times": {"this_property": ["HSE06 single point with band energies (24 atoms, 48 k-points, bands at 10 k-points, spin-polarised): 5.8 min on 32 vCPUs (AMD EPYC).", "HSE06 single point (24 atoms, 48 k-points, spin-polarised): 4.5 min on 16 vCPUs (AMD EPYC).", "Together these used 4.3 vCPU-hours."]}}